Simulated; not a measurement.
{"material": "amorphous Fe₆₈P₂₃Co₉", "nominal_atomic_percent": {"Co": 9.0, "Fe": 68.0, "P": 23.0}, "how_its_cells_were_made": "The learned potential PET-OMat-S 1.0 cooled 4 melts of about 100 atoms (starting temperature 1500 to 1700 K) at 17 to 19 K/ps, with its pressure corrected to DFT's, to 45% of their starting temperature, and then to 300 K in a few ps. VASP, in r²SCAN at one k-point, with collinear spin from a ferromagnetic start, then relaxed each glass's atoms and volume at 0 K. So fast a quench leaves more disorder than a real glass has, and the composition may really crystallise or unmix.", "cell": "Number 3 of 4. One cell's values scatter about the glass's.", "atoms_in_the_cell": {"Co": 9, "Fe": 68, "P": 23}, "structure": {"method": "A learned potential's quench, relaxed in r²SCAN by VASP.", "cubic_cell_side_angstrom": 10.538, "positions_angstrom": {"Co": [[1.65, 1.77, 0.81], [1.19, 1.21, 5.26], [3.73, 7.64, 8.81], [6.59, 2.66, 1.18], [8.97, 3.95, 7.21], [3.96, 0.05, 8.06], [3.28, 10.39, 5.65], [9.04, 9.84, 10.51], [4.02, 7.9, 5.08]], "Fe": [[10.48, 7.17, 3.73], [9.3, 4.79, 9.72], [9.37, 6.05, 1.63], [9.66, 1.26, 7.0], [3.49, 4.29, 3.59], [3.67, 10.02, 1.47], [7.23, 1.86, 6.51], [7.05, 9.49, 9.12], [0.63, 10.05, 1.21], [6.04, 7.39, 9.48], [1.01, 3.53, 9.62], [3.9, 2.2, 1.68], [1.46, 10.51, 7.47], [7.76, 9.99, 6.54], [5.33, 6.19, 7.08], [2.32, 8.35, 2.86], [9.25, 1.22, 4.58], [3.2, 4.09, 7.78], [3.68, 1.79, 4.32], [5.4, 8.79, 7.27], [0.36, 0.92, 9.36], [7.25, 3.22, 9.27], [7.71, 5.85, 6.01], [7.25, 4.78, 2.78], [2.1, 0.32, 3.13], [2.06, 6.28, 4.51], [4.79, 3.48, 5.75], [1.76, 2.75, 3.01], [9.42, 3.49, 3.26], [5.67, 5.59, 4.46], [7.9, 9.49, 4.07], [6.51, 9.19, 0.98], [0.58, 6.19, 10.26], [0.9, 5.08, 7.64], [4.52, 7.13, 0.92], [2.01, 3.65, 5.41], [8.16, 0.98, 8.81], [9.48, 9.29, 8.03], [4.75, 5.31, 9.46], [7.62, 3.64, 4.9], [5.12, 2.53, 8.1], [5.17, 0.86, 10.27], [2.24, 7.98, 0.26], [1.47, 8.79, 5.28], [1.98, 6.02, 1.87], [2.89, 4.24, 0.41], [10.46, 9.63, 3.56], [2.52, 10.23, 9.89], [9.46, 1.95, 0.52], [1.28, 7.65, 8.22], [1.15, 2.54, 7.44], [8.44, 0.52, 2.33], [6.53, 7.89, 5.4], [5.73, 10.32, 5.2], [9.55, 6.52, 7.83], [0.36, 4.02, 1.3], [6.83, 5.2, 0.24], [8.72, 8.5, 1.97], [7.31, 5.6, 8.46], [9.16, 7.94, 5.74], [4.92, 4.8, 1.74], [9.94, 5.2, 5.11], [2.96, 2.0, 9.36], [5.67, 3.01, 3.46], [5.69, 8.23, 3.08], [8.48, 7.42, 10.04], [7.97, 6.86, 3.76], [5.84, 0.51, 2.54]], "P": [[3.95, 6.57, 3.11], [4.98, 3.22, 10.34], [4.61, 9.14, 10.11], [7.1, 1.4, 4.24], [3.53, 5.44, 5.88], [4.1, 9.84, 3.71], [10.09, 10.01, 5.8], [7.55, 7.74, 7.58], [7.34, 0.75, 0.39], [3.28, 1.83, 6.74], [6.65, 3.97, 7.05], [0.05, 1.33, 2.59], [10.16, 3.01, 5.59], [0.87, 4.8, 3.42], [8.47, 3.87, 1.13], [0.48, 9.19, 9.62], [6.96, 6.98, 1.55], [0.62, 6.84, 6.13], [2.53, 5.82, 9.18], [0.36, 7.8, 1.59], [9.6, 2.69, 8.82], [6.06, 0.49, 7.73], [3.07, 8.67, 7.01]]}}, "density": {"method": "The volume that VASP's r²SCAN gave after the learned potential's quench.", "known_error": "Against 31 measured amorphous metals it was 3% high on average, and its root-mean-square error in a change was 9%.", "g_per_cm3": 7.15}}